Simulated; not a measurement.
{"formula": "Rh2MnGe", "space_group": "Fm-3m", "property": "Bader charges", "method": {"name": "r²SCAN, with Bader's analysis of the density", "program": "our DFT code", "known_error": "In our tests on over 100 crystals, our DFT code's and VASP's mean charges of an element differed by 0.01 e in the median, and by about 0.3 e at most, in perchlorates, where our DFT code's match a calculation with all the electrons."}, "notes": ["A Bader charge is not an oxidation state: in a salt it's usually smaller, and in an alloy it also counts how the atoms share the space.", "Our own script averages the atoms' charges, and gives any maximum of the density on a bond between two like atoms of a non-metal or metalloid to those atoms.", "Electrons between the atoms, as in an electride, count as an atom's unless the density has a maximum there.", "The remaining notes are on the crystal's structure and ground state.", "r²SCAN can give a metal moments that are too large, or that the real one lacks, and can choose the wrong order."], "structure": {"cell": {"a": 6.036}, "sites": [["Rh", "8c", 0.25, 0.25, 0.25], ["Mn", "4a", 0, 0, 0], ["Ge", "4b", 0.5, 0.5, 0.5]], "relaxed_in": "r²SCAN", "starting_structure": "a calculated one from the Materials Project"}, "values": {"mean_charges_e": {"Rh": -0.6, "Mn": 0.88, "Ge": 0.32}, "mean_basin_volumes_Å3": {"Rh": 16.1, "Mn": 9.8, "Ge": 12.9}}, "ground_state": {"method": "r²SCAN", "program": "our DFT code", "energy_above_hull_meV_per_atom": 0, "magnetic_order": "ferromagnetic"}, "run_times": {"this_property": ["Our DFT code, r²SCAN single point with Bader charges (4 atoms, 16×16×16 k-mesh, spin-polarised): 40 s on 4 vCPUs (Intel Xeon)."]}}